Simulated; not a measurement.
{"formula": "Ba2SrSnN", "space_group": "P4/mmm", "property": "orbital make-up of the electronic states", "method": {"name": "r²SCAN+rVV10, with Löwdin's projections of the states", "program": "our DFT code", "known_error": "In our tests on 61 crystals, our DFT code and VASP agreed within 0.05 eV on a centre and 1 point on a share nine times in ten, but another choice of orbitals often changes a share by 10 to 60% of itself, and typically moves a centre by 0.1 eV, or by 0.3 for an early metal's d and 0.7 for a metal's p."}, "notes": ["Our DFT code projects the states on free atoms' orbitals, made orthogonal by Löwdin's method, and our own script averages over energy, so counts and shares are approximate.", "A shell's centre is the mean energy of the middle 80% of its filled states, over all its element's atoms, and its marks are the means around their 10% and 90% points. Its count includes its share of the bonds, so a formally empty shell has one too.", "What a shell has below the lowest energy that is counted, as in the 2s bands of N, O and F, is left out, so its count can be short.", "Energies are from the Fermi level, and states are counted down to −12 eV, or −17 for Ba 5p and Sn 5s. A shell may have gaps between its marks, so its centre is a mean and needn't be a level. Weight in a distant band can pull a mark far out, and the centre too.", "Densities of states are of both spins, and are converged to about 5%, except beside narrow peaks and in dips. Those at the Fermi level are averaged over about 0.1 eV, so beside a steep edge they take in its tail.", "The rest of the states lies in shells that aren't named, such as most elements' outer s, or in no orbital, as between the atoms. Most metals' empty p shells aren't projected on, so their neighbours' counts and shares take in part of that weight.", "The empty d shells of Ba and Sr are projected on for the shares, and not for the counts.", "The d shells of Ba and Sr are wide enough to take in part of the neighbours' states, so their weight at the Fermi level can be too high.", "These states are calculated without spin–orbit coupling, which would split Ba 5p and Sn 5p."], "caution": "The crystal's structure or ground state is in some doubt; see the notes after the results.", "values": {"filled_shells": {"Ba 5p": {"electrons_per_atom": 5.9, "centre_eV": -13.07, "lower_mark_eV": -13.7, "upper_mark_eV": -12.0}, "Sn 5s": {"electrons_per_atom": 1.7, "centre_eV": -6.07, "lower_mark_eV": -6.3, "upper_mark_eV": -5.8}, "Sn 5p": {"electrons_per_atom": 4.0, "centre_eV": -0.59, "lower_mark_eV": -1.3, "upper_mark_eV": -0.2}, "N 2p": {"electrons_per_atom": 4.7, "centre_eV": -1.31, "lower_mark_eV": -2.2, "upper_mark_eV": -0.5}}, "states_at_the_fermi_level_per_eV_per_atom": 0.6, "mean_states_per_eV_per_atom_in_ranges_from_the_fermi_level": {"−1.5 to 0 eV": 1.08, "−0.3 to 0 eV": 0.91, "0 to 0.3 eV": 0.48, "0 to 1.5 eV": 0.17}, "shares_at_the_fermi_level_percent": {"Sn 5p": 51, "Ba 5d": 24, "N 2p": 10, "Sr 4d": 9, "the rest": 6}, "states_at_the_fermi_level_per_eV_per_atom_of_its_element": {"Ba 5d": 0.36, "Sr 4d": 0.26, "Sn 5s": 0.009, "Sn 5p": 1.54, "N 2p": 0.31}}, "structure": {"cell": {"a": 5.472, "c": 5.283}, "sites": [["Ba", "2e", 0, 0.5, 0.5], ["Sr", "1a", 0, 0, 0], ["Sn", "1c", 0.5, 0.5, 0], ["N", "1b", 0, 0, 0.5]], "relaxed_in": "r²SCAN+rVV10", "starting_structure": "a calculated one from the Alexandria database"}, "ground_state": {"method": "r²SCAN+rVV10", "program": "our DFT code", "energy_above_hull_meV_per_atom": 60, "magnetic_order": "ferromagnetic", "kind_of_order_is_decided_in_this_method": false}, "notes_on_the_results": {"notes": ["Within 1.5 eV of the Fermi level the density of states, per eV and atom and averaged over about 0.1 eV, is highest (1.49) at −0.60 eV. It stays above half of that from −1.23 to −0.08 eV. Within 1.5 eV of the Fermi level it is lowest (0.019) at +0.80 eV.", "The remaining notes are on the crystal's structure and ground state.", "The magnetic order is undecided, since the lowest states are too close to rank with confidence. DFT often gives a metal weak moments that the real one lacks, so this one's may not be real.", "A distortion to a lower symmetry strains the crystal by up to 2.4%, which is averaged out in the structure that is given."]}, "run_times": {"this_property": ["Our DFT code, r²SCAN+rVV10 single point with density of states, 2 runs (10 atoms, 175 k-points, 972-point k-mesh for the density of states, spin-polarised): 63 s to 1.8 min each on 16 vCPUs.", "Of these, the runs added for the analysis of the shells (methods run: r²SCAN+rVV10) used 29 vCPU-minutes.", "Of these, the runs added for the analysis of the Fermi level (methods run: r²SCAN+rVV10) used 17 vCPU-minutes.", "A calculation may also rest on runs that weren't added for it."]}}